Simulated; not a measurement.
{"formula": "Gd5O4(SeO3)2Cl3", "space_group": "C2/m", "property": "altermagnetism and spin splitting", "method": {"name": "r²SCAN", "program": "dft", "known_error": "Its classing of a given order agreed with a second analysis for all 137 antiferromagnets in our tests, so it is as sure as the calculated order and structure."}, "notes": ["These values belong to the calculated collinear order, which may well not be the real one, and another order would have others.", "The remaining notes are on the crystal's structure and ground state.", "The gap in r²SCAN is typically 20 to 30% too narrow, by our tests.", "r²SCAN can choose the wrong magnetic order, or give one to a crystal that really has none."], "caution": "The crystal's structure or ground state is in some doubt; see the notes after the results.", "values": {"is_altermagnet": false, "largest_spin_moment_within_a_sphere_μB": 6.87}, "structure": {"cell": {"a": 12.347, "b": 5.493, "c": 9.874, "beta": 89.63}, "sites": [["Gd", "2a", 0, 0, 0], ["Gd", "4i", 0.288, 0, 0.1053], ["Gd", "4i", 0.3995, 0, 0.763], ["Se", "4i", 0.0911, 0, 0.6848], ["Cl", "2d", 0, 0.5, 0.5], ["Cl", "4i", 0.1646, 0, 0.3514], ["O", "4i", 0.2228, 0, 0.7188], ["O", "8j", 0.0548, 0.2364, 0.7938], ["O", "8j", 0.1445, 0.2545, 0.0593]], "relaxed_in": "r²SCAN", "starting_structure": "a calculated one from the Open Quantum Materials Database"}, "ground_state": {"method": "r²SCAN", "program": "dft", "energy_above_hull_meV_per_atom": 0, "magnetic_order": "antiferromagnetic", "kind_of_order_is_decided_in_this_method": false}, "notes_on_the_results": {"notes": ["In the calculated order, spins are opposed in all of the Gd2–Gd2 pairs at 3.57 Å and in all of the Gd2–Gd3 pairs at 3.64 Å. An element's sites are numbered as they come in the structure. The real crystal's pattern can be another.", "It isn't an altermagnet, since a translation takes one spin's atoms to the other's, which makes the two spins' bands the same at every k-point. None of the orders that were searched is one.", "The remaining notes are on the crystal's structure and ground state.", "The magnetic order is undecided, since the lowest states are too close to rank with confidence."]}}